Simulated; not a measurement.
{"material": "amorphous Ti₆₀Zr₂₅Al₁₅ oxide", "nominal_atomic_percent": {"Al": 5.13, "O": 65.81, "Ti": 20.51, "Zr": 8.55}, "how_its_cells_were_made": "The learned potential PET-MAD-S 1.6 cooled 6 melts of about 99 atoms (starting temperature 3300 to 3800 K) at 74 to 85 K/ps, with its pressure corrected to DFT's, to 45% of their starting temperature, and then to 300 K in a few ps. VASP, in r²SCAN+rVV10 without spin, then relaxed each glass's atoms and volume at 0 K. Springs kept the hot anions from pairing. So fast a quench leaves more disorder than a real glass has, and the composition may really crystallise or unmix.", "cell": "Number 6 of 6. One cell's values scatter about the glass's.", "atoms_in_the_cell": {"Al": 4, "O": 64, "Ti": 20, "Zr": 9}, "structure": {"method": "A learned potential's quench, last relaxed in r²SCAN+rVV10 by our DFT code.", "cubic_cell_side_angstrom": 10.327, "positions_angstrom": {"Al": [[7.53, 7.67, 10.22], [6.11, 3.26, 0.51], [9.38, 6.16, 1.25], [8.58, 2.05, 6.63]], "O": [[3.89, 2.81, 8.83], [8.44, 7.19, 4.89], [2.65, 5.44, 1.8], [9.36, 0.9, 7.74], [0.88, 6.31, 8.64], [0.64, 7.06, 1.1], [6.78, 0.52, 8.0], [3.65, 6.99, 6.58], [0.57, 5.08, 5.99], [2.61, 8.18, 9.1], [9.53, 0.37, 1.93], [7.39, 3.91, 4.48], [2.95, 0.7, 9.7], [1.58, 9.78, 1.1], [8.33, 6.0, 10.15], [8.28, 9.4, 3.84], [0.68, 5.36, 3.53], [4.93, 9.49, 9.72], [6.15, 8.7, 2.15], [3.36, 5.61, 4.43], [10.2, 0.47, 5.08], [6.01, 6.13, 3.73], [1.1, 2.29, 8.3], [8.55, 7.91, 1.45], [1.84, 4.27, 9.72], [10.11, 2.83, 6.19], [2.09, 3.17, 4.22], [1.03, 9.52, 7.01], [10.17, 4.56, 1.27], [8.22, 5.89, 2.63], [10.05, 9.04, 9.54], [9.3, 3.57, 9.26], [4.95, 0.31, 4.37], [2.38, 0.6, 3.62], [9.91, 7.61, 6.94], [7.53, 9.69, 10.28], [7.58, 1.41, 5.27], [3.67, 7.96, 3.93], [6.14, 7.11, 6.73], [5.28, 4.65, 6.55], [2.56, 1.26, 6.59], [4.8, 3.16, 4.33], [2.61, 4.51, 7.16], [5.76, 1.59, 0.03], [1.4, 7.44, 5.08], [3.92, 5.92, 9.05], [8.1, 9.26, 6.47], [9.63, 2.72, 3.23], [8.58, 5.48, 7.45], [0.35, 8.51, 3.12], [7.7, 3.42, 1.34], [7.03, 0.95, 2.41], [5.99, 8.43, 4.63], [4.14, 10.31, 1.73], [5.15, 1.76, 6.48], [5.9, 7.18, 9.89], [7.85, 8.01, 8.49], [7.41, 3.2, 7.22], [3.18, 7.78, 1.31], [0.9, 2.03, 0.84], [5.39, 4.2, 1.84], [6.12, 4.18, 9.34], [3.24, 2.56, 1.59], [4.76, 9.55, 7.17]], "Ti": [[10.15, 9.12, 1.35], [6.19, 3.27, 5.8], [2.25, 5.97, 5.86], [6.21, 0.04, 1.0], [0.39, 3.87, 4.44], [6.96, 4.61, 2.92], [4.7, 9.22, 3.22], [9.61, 2.97, 1.32], [0.74, 8.2, 8.3], [7.47, 7.63, 3.35], [2.12, 2.45, 9.75], [8.52, 0.85, 3.48], [7.89, 4.59, 8.89], [2.33, 1.01, 1.93], [8.25, 9.86, 8.4], [4.93, 6.89, 5.15], [0.76, 0.99, 6.71], [3.22, 9.23, 0.23], [8.09, 7.13, 6.8], [4.24, 4.43, 8.07]], "Zr": [[2.25, 6.22, 10.26], [6.29, 10.15, 5.94], [4.71, 0.92, 8.5], [4.87, 7.74, 8.35], [3.6, 4.09, 2.86], [1.85, 7.05, 3.02], [3.53, 1.69, 4.97], [0.53, 4.29, 7.9], [10.04, 8.76, 5.16]]}}, "density": {"method": "The volume that VASP's r²SCAN+rVV10 gave after the learned potential's quench.", "known_error": "It was 4% from the measured density (root mean square) in 45 oxide glasses and dense films.", "g_per_cm3": 4.39}, "thermal_conductivity": {"method": "Calculated by the harmonic theory of Allen and Feldman, in r²SCAN+rVV10 without spin, by our plane-wave PAW DFT code. That relaxed the cell's atoms again at its volume, to 0.003 eV/Å, and found its force constants by perturbation theory, at 500 eV and Γ. They were interpolated to 4×4×4 wavevectors, with the long-ranged forces of the Born charges. A mode's diffusivity sums its couplings to the others by the heat flux, and we gave that sum's delta function a Gaussian's standard deviation of 1.3 meV, which is four spacings of the lower half of the modes. The modes have Bose–Einstein statistics, and the structure is frozen at every temperature. Anharmonicity, the long free paths of sound waves, any electrons' heat and a film's interfaces are left out.", "known_error": "It usually reads low, and it failed its check on films. For about 55 bulk oxide glasses at room temperature, it gave a median 0.8 of the measured value, and 0.65 to 1.1 for eight in ten. About a quarter of those were measured as diffusivities, which we multiplied by our own heat capacities. For 19 oxide and nitride films the median was 0.8 too, but that range was 0.5 to 1.6, and it predicted the changes between one laboratory's films no better than assuming none. In–Zn and In–Ga–Zn oxides read 0.45 to 0.75, and no oxide of Hf or Zr could be checked. Other temperatures are nearly unchecked, and the cold values can be much lower still, as Si₃N₄'s was at 100 K.", "at_300_k_w_per_m_k": 1.14, "along_x_y_and_z_at_300_k_w_per_m_k": [1.08, 1.18, 1.16], "by_temperature_w_per_m_k": {"100 K": 0.49, "150 K": 0.736, "200 K": 0.917, "250 K": 1.05, "300 K": 1.14, "400 K": 1.26, "500 K": 1.33, "600 K": 1.37}}, "dielectric_response": {"method": "Perturbation theory in r²SCAN+rVV10 by our DFT code, on a shifted 2×2×2 mesh, with the ions' part from the harmonic modes at Γ. One soft mode can dominate that part in a cell.", "known_error": "These weren't themselves checked against measurements. In 356 oxide cells both constants were a median 2% above those of a method in VASP, whose static constant erred by about 25% against measured oxides. That one was 1.6 to 1.8 times too high for five of nine films with much La or Zr, and only 0.4 to 0.6 of the four highest measured constants, those of Nb₂O₅, SrTa₂O₆, LaLuO₃ and a bismuth borate.", "electronic_dielectric_constant": 5.08, "static_dielectric_constant": 28.5, "mean_born_charges_e": {"Al": 3.25, "O": -2.52, "Ti": 5.06, "Zr": 5.24}}, "run_times": ["r²SCAN+rVV10 relaxation, perturbation theory with a field and Allen–Feldman sums in our DFT code (97 atoms): 443 s on 16 vCPUs (AMD EPYC)."]}